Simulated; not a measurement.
{"formula": "C12H16N2O3", "space_group": "P-1", "property": "orbital make-up of the electronic states", "method": {"name": "r²SCAN+rVV10, with Löwdin's projections of the states", "program": "our DFT code", "known_error": "In our tests on 61 crystals, our DFT code and VASP agreed within 0.05 eV on a centre and 1 point on a share nine times in ten, but another choice of orbitals often changes a share by 10 to 60% of itself, and typically moves a centre by 0.1 eV, or by 0.3 for an early metal's d and 0.7 for a metal's p."}, "notes": ["Our DFT code projects the states on free atoms' orbitals, made orthogonal by Löwdin's method, and our own script averages over energy, so counts and shares are approximate.", "A shell's centre is the mean energy of the middle 80% of its filled states, over all its element's atoms, and its marks are the means around their 10% and 90% points. Its count includes its share of the bonds, so a formally empty shell has one too.", "What a shell has below the lowest energy that is counted, as in the 2s bands of N, O and F, is left out, so its count can be short.", "Energies are from the valence-band top, and states are counted down to −12 eV. A shell may have gaps between its marks, so its centre is a mean and needn't be a level. Weight in a distant band can pull a mark far out, and the centre too.", "The shares of the highest filled and the lowest empty state are means over any states that are degenerate with them. Those within 0.3 eV can differ, since a flatter band nearby can outweigh that state.", "The rest of the states lies in shells that aren't named, such as most elements' outer s, or in no orbital, as between the atoms.", "The remaining notes are on the crystal's structure and ground state.", "In a crystal of molecules, the gap in r²SCAN+rVV10 was typically 35 to 45% narrower than by G₀W₀ in our tests."], "values": {"filled_shells": {"C 2p": {"electrons_per_atom": 2.8, "centre_eV": -4.41, "lower_mark_eV": -8.7, "upper_mark_eV": -0.8}, "H 1s": {"electrons_per_atom": 0.7, "centre_eV": -5.1, "lower_mark_eV": -9.4, "upper_mark_eV": -2.3}, "O 2p": {"electrons_per_atom": 4.5, "centre_eV": -3.4, "lower_mark_eV": -8.0, "upper_mark_eV": -0.6}, "N 2p": {"electrons_per_atom": 3.6, "centre_eV": -4.86, "lower_mark_eV": -9.6, "upper_mark_eV": -0.5}}, "shares_within_0.3_eV_of_the_valence_band_top_percent": {"C 2p": 73, "O 2p": 12, "N 2p": 12, "H 1s": 1, "the rest": 1}, "shares_within_0.3_eV_of_the_conduction_band_bottom_percent": {"C 2p": 88, "H 1s": 2, "O 2p": 2, "N 2p": 1, "the rest": 8}, "shares_of_the_highest_filled_state_percent": {"C 2p": 97, "O 2p": 1, "N 2p": 1}, "shares_of_the_lowest_empty_state_percent": {"C 2p": 86, "H 1s": 2, "N 2p": 1, "O 2p": 1, "the rest": 9}}, "structure": {"cell": {"a": 5.313, "b": 9.502, "c": 12.146, "alpha": 72.63, "beta": 79.25, "gamma": 76.16}, "sites": [["C", "2i", -0.0094, 0.2006, 0.0577], ["C", "2i", 0.0395, 0.2029, 0.941], ["C", "2i", 0.0495, 0.2771, 0.2284], ["C", "2i", 0.1228, 0.4039, 0.3649], ["C", "2i", 0.1079, 0.8033, 0.3323], ["C", "2i", 0.1224, 0.2784, 0.1018], ["C", "2i", 0.2198, 0.2838, 0.8667], ["C", "2i", 0.2528, 0.8808, 0.3866], ["C", "2i", 0.3042, 0.3578, 0.0277], ["C", "2i", 0.2906, 0.0334, 0.3082], ["C", "2i", 0.3526, 0.3607, 0.9105], ["C", "2i", 0.4548, 0.1072, 0.3542], ["H", "2i", 0.0656, 0.8578, 0.0916], ["H", "2i", 0.0625, 0.1191, 0.7039], ["H", "2i", 0.1529, 0.8605, 0.8848], ["H", "2i", 0.1462, 0.6569, 0.7588], ["H", "2i", 0.0413, 0.7074, 0.3959], ["H", "2i", 0.1478, 0.895, 0.4705], ["H", "2i", 0.2338, 0.7629, 0.2616], ["H", "2i", 0.242, 0.4679, 0.4886], ["H", "2i", 0.2546, 0.2887, 0.7749], ["H", "2i", 0.4081, 0.4168, 0.0623], ["H", "2i", 0.3434, 0.9524, 0.6434], ["H", "2i", 0.3801, 0.0238, 0.2206], ["H", "2i", 0.3676, 0.1202, 0.4407], ["H", "2i", 0.445, 0.8111, 0.4044], ["H", "2i", 0.4959, 0.4226, 0.8534], ["H", "2i", 0.4967, 0.394, 0.3941], ["O", "2i", 0.0367, 0.1288, 0.3001], ["O", "2i", 0.1157, 0.5536, 0.6114], ["O", "2i", 0.4726, 0.2542, 0.2763], ["N", "2i", 0.2185, 0.3432, 0.27], ["N", "2i", 0.3039, 0.4164, 0.4228]], "relaxed_in": "r²SCAN+rVV10", "starting_structure": "a measured one from the Crystallography Open Database"}, "ground_state": {"method": "r²SCAN+rVV10", "program": "our DFT code", "energy_above_hull_meV_per_atom": 212, "magnetic_order": "none"}, "notes_on_the_results": {"notes": ["The remaining notes are on the crystal's structure and ground state.", "Its volume ends 8% smaller than in the measured structure from which it began. The calculation leaves out thermal and zero-point expansion."]}, "run_times": {"this_property": ["Our DFT code, r²SCAN+rVV10 single point with density of states (66 atoms, 45 k-points, 385-point k-mesh for the density of states): 82 s on 16 vCPUs (AMD EPYC)."]}}